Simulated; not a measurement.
{"formula": "MnP2O6", "space_group": "C2/c", "property": "infrared spectrum", "method": {"name": "r²SCAN+U (U = 1.7 eV on Mn), from the harmonic vibrations at Γ and the Born charges, with those charges from Berry phases, and with the electronic permittivity in HSE06", "program": "dft", "known_error": "In our tests of r²SCAN on 200 measured infrared and Raman lines of 41 crystals, half of the frequencies were within 1.6% and nine in ten within 7%, soft ones worst, but no intensity was compared with a measurement; none of those tests was on a magnet."}, "notes": ["In our tests HSE06's electronic permittivity was 5% below the measured one in MnO, and 7 to 25% below PBEsol+U's in four oxides.", "By symmetry, the optical modes are 13Ag + 14Bg, seen in Raman spectra alone; and 12Au + 12Bu, seen in infrared spectra alone.", "Only a few kinds of bond are examined in naming a mode's motion, so it may also stretch others.", "The lines are at their harmonic, transverse frequencies. Stability away from Γ wasn't calculated. Intensities are areas, averaged over directions and for a mole of the formula as it's written. A relative one has the largest as 100, and is null where symmetry forbids the line. Brackets give the direction of the field that is absorbed. Only the main shares of the kinetic energy are given.", "The remaining notes are on the crystal's structure and ground state.", "A crystal with this formula and space group has been made, but this one began from another, predicted structure, and needn't have the same arrangement of atoms.", "In our tests on oxides of divalent Mn or Ni, the gap in r²SCAN with a U was mostly too narrow, by up to 1.8 eV.", "r²SCAN+U can choose the wrong magnetic order, or give one to a crystal that really has none."], "structure": {"cell": {"a": 10.005, "b": 9.15, "c": 4.985, "beta": 106.95}, "sites": [["Mn", "4e", 0, 0.122, 0.25], ["P", "8f", 0.2146, 0.4128, 0.2371], ["O", "8f", 0.1293, 0.0707, 0.6691], ["O", "8f", 0.1508, 0.4964, 0.4551], ["O", "8f", 0.1531, 0.2643, 0.1956]], "relaxed_in": "r²SCAN+U (U = 1.7 eV on Mn)", "starting_structure": "a calculated one from the Alexandria database"}, "values": {"infrared_active_lines": 24, "strongest_line_cm-1": 875, "its_intensity_km_per_mol": 1501, "total_intensity_km_per_mol": 6751, "highest_polar_longitudinal_frequency_cm-1": 1336, "lines": [{"frequency_cm-1": 84, "symmetry": "Bg", "relative_intensity": null, "raman_active": true, "kinetic_energy": "O 64%, P 33%"}, {"frequency_cm-1": 87, "symmetry": "Ag", "relative_intensity": null, "raman_active": true, "kinetic_energy": "O 79%, P 21%"}, {"frequency_cm-1": 88, "symmetry": "Bu (⊥ b)", "relative_intensity": 0, "raman_active": false, "kinetic_energy": "O 88%"}, {"frequency_cm-1": 115, "symmetry": "Au (∥ b)", "relative_intensity": 2, "raman_active": false, "kinetic_energy": "O 61%, Mn 27%"}, {"frequency_cm-1": 133, "symmetry": "Ag", "relative_intensity": null, "raman_active": true, "kinetic_energy": "Mn 42%, O 35%, P 23%"}, {"frequency_cm-1": 134, "symmetry": "Bg", "relative_intensity": null, "raman_active": true, "kinetic_energy": "Mn 62%, O 28%"}, {"frequency_cm-1": 145, "symmetry": "Bu (⊥ b)", "relative_intensity": 3, "raman_active": false, "kinetic_energy": "O 52%, Mn 39%"}, {"frequency_cm-1": 158, "symmetry": "Ag", "relative_intensity": null, "raman_active": true, "kinetic_energy": "O 73%, P 27%"}, {"frequency_cm-1": 185, "symmetry": "Ag", "relative_intensity": null, "raman_active": true, "kinetic_energy": "O 52%, Mn 33%, P 15%"}, {"frequency_cm-1": 187, "symmetry": "Bg", "relative_intensity": null, "raman_active": true, "kinetic_energy": "Mn 85%"}, {"frequency_cm-1": 213, "symmetry": "Bu (⊥ b)", "relative_intensity": 2, "raman_active": false, "kinetic_energy": "O 52%, Mn 37%"}, {"frequency_cm-1": 219, "symmetry": "Au (∥ b)", "relative_intensity": 6, "raman_active": false, "kinetic_energy": "O 57%, Mn 36%"}, {"frequency_cm-1": 243, "symmetry": "Bg", "relative_intensity": null, "raman_active": true, "kinetic_energy": "O 64%, Mn 28%"}, {"frequency_cm-1": 257, "symmetry": "Bu (⊥ b)", "relative_intensity": 16, "raman_active": false, "kinetic_energy": "O 50%, Mn 47%"}, {"frequency_cm-1": 270, "symmetry": "Ag", "relative_intensity": null, "raman_active": true, "kinetic_energy": "O 72%, Mn 21%"}, {"frequency_cm-1": 298, "symmetry": "Bg", "relative_intensity": null, "raman_active": true, "kinetic_energy": "O 85%"}, {"frequency_cm-1": 307, "symmetry": "Au (∥ b)", "relative_intensity": 3, "raman_active": false, "kinetic_energy": "O 76%, P 16%"}, {"frequency_cm-1": 318, "symmetry": "Au (∥ b)", "relative_intensity": 3, "raman_active": false, "kinetic_energy": "O 95%"}, {"frequency_cm-1": 340, "symmetry": "Ag", "relative_intensity": null, "raman_active": true, "kinetic_energy": "O 98%"}, {"frequency_cm-1": 344, "symmetry": "Bg", "relative_intensity": null, "raman_active": true, "kinetic_energy": "O 84%"}, {"frequency_cm-1": 350, "symmetry": "Bg", "relative_intensity": null, "raman_active": true, "kinetic_energy": "O 86%"}, {"frequency_cm-1": 362, "symmetry": "Bu (⊥ b)", "relative_intensity": 0, "raman_active": false, "kinetic_energy": "O 83%"}, {"frequency_cm-1": 363, "symmetry": "Bu (⊥ b)", "relative_intensity": 2, "raman_active": false, "kinetic_energy": "O 85%"}, {"frequency_cm-1": 369, "symmetry": "Ag", "relative_intensity": null, "raman_active": true, "kinetic_energy": "O 82%, P 17%"}, {"frequency_cm-1": 370, "symmetry": "Au (∥ b)", "relative_intensity": 0, "raman_active": false, "kinetic_energy": "O 84%, P 16%"}, {"frequency_cm-1": 449, "symmetry": "Bu (⊥ b)", "relative_intensity": 69, "raman_active": false, "kinetic_energy": "O 58%, P 41%"}, {"frequency_cm-1": 454, "symmetry": "Bg", "relative_intensity": null, "raman_active": true, "kinetic_energy": "O 65%, P 33%"}, {"frequency_cm-1": 468, "symmetry": "Au (∥ b)", "relative_intensity": 2, "raman_active": false, "kinetic_energy": "O 70%, P 30%"}, {"frequency_cm-1": 475, "symmetry": "Ag", "relative_intensity": null, "raman_active": true, "kinetic_energy": "O 65%, P 35%"}, {"frequency_cm-1": 513, "symmetry": "Au (∥ b)", "relative_intensity": 19, "raman_active": false, "kinetic_energy": "O 69%, P 31%"}, {"frequency_cm-1": 550, "symmetry": "Bu (⊥ b)", "relative_intensity": 0, "raman_active": false, "kinetic_energy": "O 62%, P 35%"}, {"frequency_cm-1": 554, "symmetry": "Bg", "relative_intensity": null, "raman_active": true, "kinetic_energy": "O 98%"}, {"frequency_cm-1": 557, "symmetry": "Au (∥ b)", "relative_intensity": 2, "raman_active": false, "kinetic_energy": "O 97%"}, {"frequency_cm-1": 558, "symmetry": "Ag", "relative_intensity": null, "raman_active": true, "kinetic_energy": "O 63%, P 35%"}, {"frequency_cm-1": 561, "symmetry": "Bg", "relative_intensity": null, "raman_active": true, "kinetic_energy": "O 71%, P 27%"}, {"frequency_cm-1": 693, "symmetry": "Bu (⊥ b)", "relative_intensity": 10, "raman_active": false, "kinetic_energy": "O 69%, P 30%"}, {"frequency_cm-1": 717, "symmetry": "Ag", "relative_intensity": null, "raman_active": true, "kinetic_energy": "O 71%, P 29%"}, {"frequency_cm-1": 771, "symmetry": "Au (∥ b)", "relative_intensity": 0, "raman_active": false, "kinetic_energy": "P 84%, O 16%", "motion": "stretches P–O"}, {"frequency_cm-1": 774, "symmetry": "Bg", "relative_intensity": null, "raman_active": true, "kinetic_energy": "P 83%, O 17%", "motion": "stretches P–O"}, {"frequency_cm-1": 875, "symmetry": "Bu (⊥ b)", "relative_intensity": 100, "raman_active": false, "kinetic_energy": "O 85%", "motion": "stretches P–O"}, {"frequency_cm-1": 877, "symmetry": "Ag", "relative_intensity": null, "raman_active": true, "kinetic_energy": "O 85%", "motion": "stretches P–O"}, {"frequency_cm-1": 1035, "symmetry": "Au (∥ b)", "relative_intensity": 41, "raman_active": false, "kinetic_energy": "O 72%, P 28%", "motion": "stretches P–O"}, {"frequency_cm-1": 1044, "symmetry": "Bg", "relative_intensity": null, "raman_active": true, "kinetic_energy": "O 76%, P 24%", "motion": "stretches P–O"}, {"frequency_cm-1": 1055, "symmetry": "Au (∥ b)", "relative_intensity": 7, "raman_active": false, "kinetic_energy": "O 98%", "motion": "stretches P–O"}, {"frequency_cm-1": 1064, "symmetry": "Bg", "relative_intensity": null, "raman_active": true, "kinetic_energy": "O 92%", "motion": "stretches P–O"}, {"frequency_cm-1": 1117, "symmetry": "Bu (⊥ b)", "relative_intensity": 45, "raman_active": false, "kinetic_energy": "O 69%, P 31%", "motion": "stretches P–O"}, {"frequency_cm-1": 1168, "symmetry": "Ag", "relative_intensity": null, "raman_active": true, "kinetic_energy": "O 69%, P 31%", "motion": "stretches P–O"}, {"frequency_cm-1": 1236, "symmetry": "Bg", "relative_intensity": null, "raman_active": true, "kinetic_energy": "O 56%, P 44%", "motion": "stretches P–O"}, {"frequency_cm-1": 1241, "symmetry": "Ag", "relative_intensity": null, "raman_active": true, "kinetic_energy": "O 56%, P 44%", "motion": "stretches P–O"}, {"frequency_cm-1": 1252, "symmetry": "Au (∥ b)", "relative_intensity": 64, "raman_active": false, "kinetic_energy": "O 58%, P 42%", "motion": "stretches P–O"}, {"frequency_cm-1": 1258, "symmetry": "Bu (⊥ b)", "relative_intensity": 52, "raman_active": false, "kinetic_energy": "O 57%, P 43%", "motion": "stretches P–O"}]}, "ground_state": {"method": "r²SCAN+U", "program": "dft", "energy_above_hull_meV_per_atom": 0, "magnetic_order": "antiferromagnetic"}, "notes_on_the_results": {"notes": ["The Born charges, as means over directions and each element's atoms, are 2.50 for Mn, 3.72 for P and −1.66 for O. A line's dipole needn't follow from the mean Born charges, since their principal values run from −3.37 to −0.87 for O."]}, "run_times": {"this_property": ["r²SCAN+U finite-difference Γ-point phonons with their ground state (36 atoms, 24 k-points, spin-polarised): 12 min on 16 vCPUs (Intel Xeon).", "r²SCAN+U single point with Berry-phase polarisation, 28 runs (36 atoms, 45 k-points, spin-polarised): 17 to 80 s each on 16 vCPUs (Intel Xeon), summing to 24 min.", "HSE06 single point (36 atoms, 6 k-points, spin-polarised): 31 s on 16 vCPUs (Intel Xeon).", "HSE06 DFPT permittivity and Born charges with their ground state (36 atoms, 6 k-points, spin-polarised): 9.3 min on 32 vCPUs (Intel Xeon).", "Together these used 15 vCPU-hours."]}}